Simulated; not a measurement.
{"formula": "CaF2", "space_group": "Fm-3m", "property": "point defect", "of": {"defect": "V on Ca's site"}, "method": {"name": "HSE06 supercell at one k-point, with the atoms relaxed from where r²SCAN left them after a search in PBEsol, and corrected for its size, with r²SCAN's changes of energy in a larger supercell of 117 atoms", "program": "VASP 6.6.1, with our DFT code for the band gap and the permittivities, and pydefect 0.10.1 for the correction", "known_error": "Twelve levels of V to Ni in five semiconductors, none an oxide or halide, lay 0.2 eV too near the valence band on average and up to 0.75; those tests had no larger supercell and no relaxation in the hybrid."}, "notes": ["Where V has a partly filled d or f shell, its levels are less sure, since its starting structures and spins are r²SCAN's, and a hybrid too can misplace such a shell.", "The remaining notes are on the crystal's structure and ground state.", "The gap of a halide in r²SCAN is typically 25 to 35% too narrow, by our tests."], "caution": "Some of these results are doubtful; see the notes after them.", "structure": {"cell": {"a": 5.44}, "sites": [["Ca", "4a", 0, 0, 0], ["F", "8c", 0.25, 0.25, 0.25]], "relaxed_in": "r²SCAN", "starting_structure": "a measured one from the Crystallography Open Database"}, "values": {"host_band_gap_eV": 9.45, "stable_charges": [3, 2, 1, 0, -1], "transition_levels": [{"charges": "+3/+2", "above_valence_band_eV": 0.88, "below_conduction_band_eV": 8.57}, {"charges": "+2/+1", "above_valence_band_eV": 1.99, "below_conduction_band_eV": 7.46}, {"charges": "+1/0", "above_valence_band_eV": 5.46, "below_conduction_band_eV": 3.99}, {"charges": "0/-1", "above_valence_band_eV": 8.99, "below_conduction_band_eV": 0.46}], "capture_of_a_carrier": {"charge_before": 0, "captures": "hole", "zero_phonon_line_eV": 5.46, "relaxation_energy_eV": 2.12, "mean_phonon_energy_meV": 45, "huang_rhys_factor": 47.4, "classical_barrier_to_nonradiative_capture_eV": 1.32, "emission_peak_if_radiative_eV": 3.34, "emission_width_at_300_K_eV": 0.87}}, "ground_state": {"method": "r²SCAN", "program": "our DFT code", "energy_above_hull_meV_per_atom": 0, "magnetic_order": "none"}, "notes_on_the_results": {"notes": ["Charges from +3 to −1 were calculated, in a supercell of 60 atoms whose images lie 10.2 Å apart. There, at one mean-value k-point, away from Γ, VASP relaxed 23 defect structures with PBEsol, and then, with r²SCAN, the best at each charge that the defect held. A relaxation stops, often at its first step in the second functional, once it is predicted to gain under 4 meV more in the first or 8 meV in the second, and that gain is counted. One that runs out of steps may have up to 50 meV left. The size correction (after Kumagai and Oba) uses a static permittivity of 7.2.", "VASP then relaxed the perfect cell and five of the defect's structures in HSE06, on the same lattice. The perfect cell's atoms hardly moved. The valence-band top is the perfect cell's highest level, moved by r²SCAN's step from its k-point to the true top, and the gap of 9.4 eV is HSE06's by our DFT code.", "With r²SCAN, VASP also relaxed the states that are stable or nearly so in a larger supercell, of 117 atoms whose images lie 12.8 Å apart, and corrected them likewise. That changed their energies by +0.44 eV at +3, +0.21 eV at +2, +0.02 eV at +1, 0.00 eV at 0 and 0.00 eV at −1. HSE06 wasn't run in that cell, and its energies at those charges are given the same changes. A still larger cell might move a level by up to as much again, either way.", "As the Fermi level rises through the gap, the defect's charge goes from +3 to +2, then +1, then 0, then −1. (+3/+2) lies 0.88 eV above the valence-band top and 8.57 eV below the conduction-band bottom. (+2/+1) lies 1.99 eV above the valence-band top and 7.46 eV below the conduction-band bottom. (+1/0) lies 5.46 eV above the valence-band top and 3.99 eV below the conduction-band bottom. (0/−1) lies 8.99 eV above the valence-band top and 0.46 eV below the conduction-band bottom.", "Counting from the valence-band top, the study from r²SCAN's energies, in the same gap, has (+3/+2) at 1.37 eV; (+2/+1) at 2.23 eV; (+1/0) at 5.62 eV; (0/−1) at 8.90 eV.", "At a charge of +3, it has 8 F at 1.83 to 2.00 Å, where Ca had 8 F at 2.36 Å, and 8 F atoms have moved 0.7 to 0.8 Å off their sites. At a charge of +2, with one unpaired electron and 95% of the atoms' spin on one V, it has 8 F at 1.97 to 2.00 Å, where Ca had 8 F at 2.36 Å. At a charge of +1, with two unpaired electrons and 99% of the atoms' spin on one V, it has 8 F at 2.13 Å, where Ca had 8 F at 2.36 Å. At a charge of 0, with three unpaired electrons and 99% of the atoms' spin on one V, it has 8 F at 2.19 to 2.62 Å, where Ca had 8 F at 2.36 Å. At a charge of −1, with four unpaired electrons and 97% of the atoms' spin on one V, it has 6 F at 2.24 to 2.73 Å, where Ca had 8 F at 2.36 Å.", "The defect's own relaxation in HSE06 gained 0.03 eV at +3, 0.01 eV at +2, 0.00 eV at +1, 0.01 eV at 0 and 0.02 eV at −1.", "At a charge of 0 the defect can capture a hole from the valence-band top, which frees 5.46 eV. The atoms then move, by 3.7 amu^½ Å in mass-weighted distance, and give 2.12 eV to phonons, so the emission peaks at 3.34 eV. Of that relaxation, 0.72 eV is the correction for the cell's size, mostly for the ions' polarisation beyond it. The motion and its forces are only those within the cell. By the forces that set off that motion, the phonons' mean energy is 45 meV, and so the Huang–Rhys factor is 47. That makes the band 0.72 eV wide at half its height in the cold, and 0.87 eV at 300 K. The two states' parabolas cross 1.3 eV up, which is the classical barrier to capture without light. Any error in HSE06's gap passes into these energies. Stiff modes rule the phonons' mean energy, so the Huang–Rhys factor is a lower bound. This isn't the light of a transition within V's own d or f shells, which wasn't calculated. In our one test, HSE06 put the emission of C in GaN 0.6 eV too low.", "Places off the site weren't searched at a charge of +3, and so small an ion may lie lower at one. Only the nearest neighbours are listed, so longer bonds may be left out.", "In the study in r²SCAN, the last hole at a charge of +3 is bound hardly more deeply, if at all, than one that traps itself in the perfect crystal, which gains 1.76 eV with its self-interaction avoided. So it may belong or pass to the host, and that charge may not be stable. HSE06 often makes so wide a gap too narrow, by a few tenths of an eV or, in the widest, by over 2 eV, so levels may lie further from one edge or both than is given, and one just inside the true gap may be missed.", "The remaining notes are on the crystal's structure and ground state.", "Only estimates put some other structures of this formula higher, so one may still be lower. They rest partly on a stored DFT result in our DFT code's r²SCAN+rVV10, shifted by a fit to the scale of our DFT code's r²SCAN, and partly on a structure that a learned potential relaxed, and DFT didn't."]}, "run_times": {"this_property": ["Our DFT code, r²SCAN single point (3 atoms, 6×6×6 k-mesh): 3 s on 4 vCPUs (AMD EPYC).", "Our DFT code, HSE06 single point with band energies (3 atoms, 5×5×5 k-mesh, bands at 3 k-points): 5 s on 16 vCPUs (AMD EPYC).", "Our DFT code, r²SCAN single point with band energies (3 atoms, 432 k-points, bands at 4 k-points): 3 s on 4 vCPUs (AMD EPYC).", "Our DFT code, r²SCAN DFPT Γ-point phonons, permittivity and Born charges with their ground state (3 atoms, 6×6×6 k-mesh, 6×6×6 k-mesh for the density and further k-points of its own for the field's response): 6 s on 4 vCPUs (AMD EPYC).", "pydefect, finite-size charge corrections, 32 runs: 2 to 3 s each on 4 vCPUs, summing to 83 s.", "Its runs, timed or not, include those on the perfect crystal, and the semilocal search for the defect's structures."]}}